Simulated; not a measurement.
{"formula": "PtSbAs", "space_group": "P2_13", "property": "piezoelectric response", "method": {"name": "r²SCAN, from the Berry phases and stresses of strained cells, the Born charges and the vibrations at Γ, at 0 K", "program": "dft", "known_error": "In our tests of r²SCAN on three crystals like wurtzite, d₃₃ was 2 to 20% from the measured one, and a soft crystal's coefficients, or those whose electrons' and atoms' parts largely cancel, can be much further off."}, "notes": ["The values leave out spin–orbit coupling."], "caution": "Some of these results are doubtful; see the notes after them.", "structure": {"cell": {"a": 6.26}, "sites": [["Pt", "4a", 0.0088, 0.0088, 0.0088], ["Sb", "4a", 0.3801, 0.3801, 0.3801], ["As", "4a", 0.621, 0.621, 0.621]], "relaxed_in": "r²SCAN", "starting_structure": "a guess, made by putting other elements into another crystal's structure, and relaxing or resizing it with learned potentials"}, "values": {"largest_longitudinal_e_C_per_m2": null, "largest_longitudinal_d_pC_per_N": null, "largest_shear_d_pC_per_N": null, "size_of_hydrostatic_d_pC_per_N": null, "largest_longitudinal_g_mV_m_per_N": null, "largest_thickness_coupling_k2_percent": null, "largest_shear_thickness_coupling_k2_percent": null, "largest_clamped_film_e31f_C_per_m2": null, "largest_harvesting_figure_GPa": null, "e_C_per_m2": null, "d_pC_per_N": null}, "ground_state": {"method": "r²SCAN", "program": "dft", "energy_above_hull_meV_per_atom": 19, "magnetic_order": "none"}, "notes_on_the_results": {"notes": ["No reliable coefficients were found. A strained cell's Berry phase couldn't be found, as happens where a gap nearly closes.", "The remaining notes are on the crystal's structure and ground state.", "Without spin–orbit coupling, a narrow gap in r²SCAN of a compound of Sb, Te, Hg or Tl can be too wide as well as too narrow."]}, "run_times": {"this_property": ["r²SCAN DFPT Γ-point phonons, permittivity and Born charges with their ground state (12 atoms, 250 k-points, 1,458-point k-mesh for the density and further k-points of its own for the field's response): 2.4 min on 16 vCPUs (AMD EPYC).", "r²SCAN single point with Berry-phase polarisation (12 atoms, 8×8×8 k-mesh): 21 s on 4 vCPUs (AMD EPYC).", "r²SCAN single point with Berry-phase polarisation, stopped by an error, 2 runs (12 atoms, 8×8×8 k-mesh): 51 s to 2.0 min each on 16 vCPUs.", "Together these used 85 vCPU-minutes."]}}